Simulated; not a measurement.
{"formula": "RhAuAl2", "space_group": "P4/mmm", "property": "optical response and colour of a metal", "method": {"name": "r²SCAN", "program": "dft", "known_error": "In our tests on 21 metals, its reflectance near 633 nm missed the measured one by 4 percentage points in the median, but by 19 to 28 in copper, TiN and AuAl₂, and in an earlier test by 38 in VN."}, "notes": ["The spectrum is that of independent particles, without local fields or spin–orbit coupling. The free electrons' damping isn't calculated, but taken as 0.1 eV. The transitions between bands are smeared by 0.1 eV, and their lifetimes, which would smooth peaks and dips, are left out.", "A reflectance is a flat surface's at normal incidence, and the colour is that of its mirror reflection in daylight. They and ε are means over polarisations. The film is free-standing and has that mean ε, and the sunlight is AM1.5G. The sphere is far smaller than the wavelength, and a value for a range is a mean over photon energy. The dip is the lowest clear local minimum from 390 to 750 nm, and its place is only rough.", "r²SCAN puts the filled d bands of Au too high, so any transitions from them begin too low, in a true metal by some tenths of an eV.", "The lowest plasmon is taken as the first energy at which ε₁ rises through zero with an ε₂ under 2, or under 5 if that zero is sharp. The strongest peak of energy loss can lie far higher. Over 8 eV ε₁ often grazes zero, so the plasmon can be many eV wide, and another zero could have counted. Its energy hasn't been tested against measurement."], "structure": {"cell": {"a": 3.011, "c": 6.45}, "sites": [["Rh", "1a", 0, 0, 0], ["Au", "1b", 0, 0, 0.5], ["Al", "2h", 0.5, 0.5, 0.228]], "relaxed_in": "r²SCAN", "starting_structure": "a calculated one from the Alexandria database"}, "values": {"unscreened_plasma_energy_of_free_electrons_eV": 6.92, "least_unscreened_plasma_energy_over_polarisations_eV": 6.53, "polarisation_of_plasmon_and_onset": "along c", "lowest_plasmon_eV": 17.63, "interband_onset_eV": null, "reflectance_percent": {"450 nm": 49, "550 nm": 51, "633 nm": 52, "650 nm": 57}, "permittivity_at_633_nm": {"ε1": -3.8, "ε2": 9.0}, "dip_in_reflectance": {"wavelength_nm": 610, "reflectance_percent": 47}, "interband_ε2": {"0.5 eV": 36, "0.75 eV": 41, "1 eV": 34, "1.25 eV": 20, "1.5 eV": 9.6, "2 eV": 9.1, "3 eV": 11, "5 eV": 6.8}, "plasmonic_quality_−ε1/ε2_at_633_nm": 0.43, "colour_CIELAB": {"L*": 76, "a*": -1, "b*": 1, "C*": 2}, "sunlight_absorbed_by_an_opaque_piece_percent": 32, "daylight_through_a_10_nm_film_percent": 35, "width_of_hyperbolic_range_eV": 0.0, "absorption_of_a_small_sphere_in_water_um2_per_um3": {"400 to 700 nm": 22, "700 to 1350 nm": 4.4}, "mean_interband_ε2_from_800_to_2500_nm": 29}, "ground_state": {"method": "r²SCAN", "program": "dft", "energy_above_hull_meV_per_atom": 76, "magnetic_order": "none"}, "notes_on_the_results": {"notes": ["The free electrons' plasma energy is 6.92 eV (6.5 across c and 7.6 along c). The plasmon is given for light polarised along c, where the crystal conducts best. That polarisation's ε₁ first rises through zero at 5.58 eV, but with an ε₂ of 4.8 that is too damped to count as a plasmon. With such a loss a zero counts only if its width is under a fifth of its energy, and this one's width is 2.83 eV. The lowest zero that is sharp, or has little loss, is the plasmon at 17.63 eV.", "Up to 8 eV, the mean ε₂ of the transitions between bands has local peaks of 42 at 0.7 eV, 13 at 2.2 eV and 7.8 at 6.5 eV. For light polarised along c, the ε₂ of the transitions between bands is already over 1 at 0.3 eV, the lowest energy that is looked at, so no onset is given. A clear window, in which it stays under 1 just above the plasmon, is looked for only where the plasmon lies under 5 eV.", "At 633 nm, depending on the polarisation, it reflects 49% across c and 57% along c, a contrast of 8 points.", "Between 0.5 and 5 eV, a small sphere of it in water absorbs with its most prominent peak at 1.96 eV, where its cross-section for each volume is 23 μm² per μm³ and ε is −2.9 + 9.0i for the polarisation that absorbs most. By 5 eV that cross-section has risen further, to 61. The sphere's plasmon needs ε₁ near −3.5 and a small ε₂.", "From 3.88 eV to 5.58 eV, ε₁ is negative for one polarisation and positive for another, and that is the widest of several such stretches. But to count as hyperbolic it has to be larger in size than ε₂ in both, and no such range is 0.05 eV wide. Within that stretch it comes nearest at 4.39 eV, where ε is 1.3 + 6.4i across c and −1.2 + 6.1i along c."]}, "run_times": {"this_property": ["r²SCAN single point with independent-particle optics (4 atoms, 980 k-points, 245-point k-mesh for the optics, 46 bands, k·p interpolation between the k-points): 22 s on 4 vCPUs (AMD EPYC)."]}}